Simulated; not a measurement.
{"pair": "Ru–Sb", "atomic_numbers": [44, 51], "series": ["Short-range repulsion between Ru and another atom", "Short-range repulsion between Sb and another atom"], "about": "The energy of two neutral atoms as they're pushed together, over that of the separate atoms in the same method. It sets how an ion scatters and slows in plasma etching, sputtering and implantation. Each value is that of the lowest electronic state found with the nuclei at rest. A real collision can be too fast to stay in that state, and can eject electrons, and in a solid the neighbours change the last few eV.", "method": "All-electron calculations in PySCF, spin-unrestricted, with scalar relativity (spin-free X2C), Gaussian nuclei, density fitting and no spin–orbit coupling. The basis is Dyall's uncontracted all-electron triple-zeta one, to which we added even-tempered diffuse functions, and d and f functions in its gaps. It has no counterpoise correction. Of the functionals, r²SCAN is the main one, and only ωB97M-V has a term for dispersion.", "search": "At each distance r²SCAN searched the spins and the numbers of filled σ, π, δ and φ orbitals, in the like double-zeta basis, with real orbitals and the symmetry C2v. It moved one electron at a time, tried the neighbouring distances' configurations and orbitals, and tried opposite spins on the two atoms. The other methods ranked up to twelve of its configurations within 2 eV of its lowest, in that basis. Its own lowest few and each of theirs were then run in the triple-zeta basis, where each method gives its lowest. They all start from r²SCAN's orbitals, so they can miss a state that it puts higher or lacks, as where Hartree–Fock would part the two spins further, or slide into another of the same symmetry. No solution's stability was tested, so one may be a saddle point, and too high. For each free atom, up to eight within 2 eV were run in every method. A d-block atom was also run from every high-spin filling of its s and d orbitals, and of their hybrids. Under about 100 eV, Hartree–Fock then made a like search of its own for the pair, and gives the lower of its two results. MP2 and CCSD(T) weren't run on that search's states.", "correlated_methods": "CCSD(T) is unrestricted MP2 in the triple-zeta basis, plus the difference between CCSD(T) and MP2 in the double-zeta one, without its highest empty orbitals. For the pair it's the lowest over the configurations that are lowest in r²SCAN, ωB97M-V or MP2. A run with an amplitude over 0.6 has broken down, and isn't counted, for the pair or for an atom. CCSD(T) also needs the same Hartree–Fock determinant in both bases. So under 100 eV it isn't given where a jump in the difference between their MP2 correlation energies suggests otherwise, as at about 0.2% of points. MP2 and CCSD(T) correlate the outer 29 of the 95 electrons, and are given only at distances where a gap still lies between those and the rest. In MP2 tests of four heavy pairs that freeze shallow shells, that raised the repulsion by up to 4% at 20 to 110 eV, and by up to 16% at a few eV.", "formulas": "ZBL, Kr–C and Molière aren't calculations of this pair. They're the general screened Coulomb formulas that simulators of sputtering and implantation use, with the last two on Firsov's screening length, as in SDTrimSP's manual (Mutzke et al., report IPP 2019-02).", "numerical_checks": "A sample of 89 pairs was searched again, about twice as widely. Atoms with open d shells are the hardest to search, and there is one such atom in 39 of those pairs, and two in 14. Of the sample's 1845 distances, the second search was over 0.05 eV lower at 5 (at worst by 0.08 eV, for Mg–La at 2.2 Å, or 4% of its energy of 2.11 eV), and the first at 4 (at worst by 0.12 eV, for Br–Zr at 2 Å, or 7.1% of its energy of -1.67 eV). At 24 test geometries of 12 pairs, a much finer grid, exact integrals on the same density, and dropping fewer nearly dependent functions each moved r²SCAN's repulsion by at most 0.004 eV, and at most 0.7%.", "lab_check": "This sort of pair hasn't been checked against measurements, which we have only for pairs of noble gases. Pairs of noble gases missed our check against 26 curves of 14 pairs, which were fitted to the scattering of fast beams between 1954 and 1974, and mostly come from one review (Leonas, Sov. Phys. Usp. 15, 266 (1973)). At the middles of those curves, from 0.4 to 78 eV, r²SCAN's closest approach is off by a mean 5.4% (the mark was 5%, the signed mean is +3.7% and the worst 13%), CCSD(T)'s by 5.4% and the ZBL formula's by 9.7%. In its changes between pairs, of a mean 0.61 Å, r²SCAN is off by 21% (the mark was a third), with the right sign in 219 of the 222 over 0.1 Å.", "doubts": ["Some of these results are doubtful; see the notes after them."], "free_atoms_in_r²SCAN": {"Ru": {"spin": 4, "highest_filled_level_eV": -4.29}, "Sb": {"spin": 3, "highest_filled_level_eV": -5.83}}, "energies_eV": [{"distance_Å": 0.35, "r²SCAN": 8660.2, "LDA": 8634.2, "PBE0": 8654.2, "ωB97M-V": 8659.2, "Hartree–Fock": 8676.3, "ZBL": 8786.2, "Kr–C": 8195.6, "Molière": 9208.0}, {"distance_Å": 0.4, "r²SCAN": 5959.3, "LDA": 5937.5, "PBE0": 5955.1, "ωB97M-V": 5959.0, "Hartree–Fock": 5975.0, "ZBL": 6069.5, "Kr–C": 5629.0, "Molière": 6612.2}, {"distance_Å": 0.45, "r²SCAN": 4292.5, "LDA": 4274.2, "PBE0": 4289.4, "ωB97M-V": 4292.6, "Hartree–Fock": 4307.7, "ZBL": 4310.8, "Kr–C": 3969.1, "Molière": 4851.2}, {"distance_Å": 0.5, "r²SCAN": 3192.0, "LDA": 3177.3, "PBE0": 3190.0, "ωB97M-V": 3192.8, "Hartree–Fock": 3205.6, "ZBL": 3131.4, "Kr–C": 2860.2, "Molière": 3615.7}, {"distance_Å": 0.6, "r²SCAN": 1826.7, "LDA": 1814.2, "PBE0": 1824.9, "ωB97M-V": 1827.2, "Hartree–Fock": 1840.0, "ZBL": 1741.4, "Kr–C": 1564.8, "Molière": 2076.8}, {"distance_Å": 0.7, "r²SCAN": 1047.8, "LDA": 1037.9, "PBE0": 1046.3, "ωB97M-V": 1048.1, "Hartree–Fock": 1058.4, "ZBL": 1020.7, "Kr–C": 902.7, "Molière": 1230.4}, {"distance_Å": 0.8, "r²SCAN": 624.0, "LDA": 616.5, "PBE0": 623.1, "ωB97M-V": 624.3, "Hartree–Fock": 632.5, "ZBL": 622.1, "Kr–C": 541.2, "Molière": 744.8}, {"distance_Å": 0.9, "r²SCAN": 391.0, "LDA": 385.5, "PBE0": 390.8, "ωB97M-V": 391.8, "Hartree–Fock": 398.5, "ZBL": 391.1, "Kr–C": 333.8, "Molière": 458.2}, {"distance_Å": 1.0, "r²SCAN": 252.7, "LDA": 248.0, "PBE0": 252.6, "ωB97M-V": 253.2, "Hartree–Fock": 259.4, "MP2": 252.7, "CCSD(T)": 254.3, "ZBL": 252.3, "Kr–C": 210.2, "Molière": 285.4}, {"distance_Å": 1.1, "r²SCAN": 165.2, "LDA": 161.0, "PBE0": 165.1, "ωB97M-V": 165.6, "Hartree–Fock": 171.6, "MP2": 164.9, "CCSD(T)": 166.5, "ZBL": 166.4, "Kr–C": 134.4, "Molière": 179.6}, {"distance_Å": 1.2, "r²SCAN": 108.2, "LDA": 104.3, "PBE0": 108.2, "ωB97M-V": 108.4, "Hartree–Fock": 114.1, "MP2": 107.5, "CCSD(T)": 109.2, "ZBL": 112.0, "Kr–C": 87.03, "Molière": 113.9}, {"distance_Å": 1.3, "r²SCAN": 70.41, "LDA": 66.68, "PBE0": 70.5, "ωB97M-V": 70.65, "Hartree–Fock": 76.42, "MP2": 69.07, "CCSD(T)": 70.95, "ZBL": 76.76, "Kr–C": 56.87, "Molière": 72.79}, {"distance_Å": 1.4, "r²SCAN": 44.99, "LDA": 41.5, "PBE0": 45.13, "ωB97M-V": 45.3, "Hartree–Fock": 51.46, "MP2": 43.11, "CCSD(T)": 45.08, "ZBL": 53.49, "Kr–C": 37.44, "Molière": 46.78}, {"distance_Å": 1.5, "r²SCAN": 28.29, "LDA": 25.1, "PBE0": 28.39, "ωB97M-V": 28.41, "Hartree–Fock": 34.26, "MP2": 26.94, "CCSD(T)": 28.34, "ZBL": 37.84, "Kr–C": 24.8, "Molière": 30.22}, {"distance_Å": 1.6, "r²SCAN": 17.27, "LDA": 14.27, "PBE0": 17.37, "ωB97M-V": 17.3, "Hartree–Fock": 22.71, "MP2": 16.33, "CCSD(T)": 17.28, "ZBL": 27.14, "Kr–C": 16.52, "Molière": 19.61}, {"distance_Å": 1.8, "r²SCAN": 4.985, "LDA": 2.504, "PBE0": 5.216, "ωB97M-V": 5.191, "Hartree–Fock": 9.778, "MP2": 3.56, "ZBL": 14.46, "Kr–C": 7.414, "Molière": 8.351}, {"distance_Å": 2.0, "r²SCAN": -0.102, "LDA": -2.32, "PBE0": 0.204, "ωB97M-V": 0.169, "Hartree–Fock": 3.966, "MP2": -1.278, "CCSD(T)": -0.074, "ZBL": 8.018, "Kr–C": 3.372, "Molière": 3.601}, {"distance_Å": 2.2, "r²SCAN": -1.838, "LDA": -3.808, "PBE0": -1.514, "ωB97M-V": -1.555, "Hartree–Fock": 1.341, "MP2": -3.279, "CCSD(T)": -1.746, "ZBL": 4.581, "Kr–C": 1.55, "Molière": 1.568}], "closest_approach": {"about": "The turning point of a head-on collision with that energy in the centre-of-mass frame, by interpolating each method's energies.", "values": [{"energy_eV": 1, "distance_Å": {"r²SCAN": 1.935, "LDA": 1.845, "PBE0": 1.95, "ωB97M-V": 1.948, "MP2": 1.883, "CCSD(T)": 1.931, "ZBL": 2.784, "Kr–C": 2.314, "Molière": 2.309}, "formulas'_errors_in_%_of_r²SCAN's_distance": {"ZBL": 43.9, "Kr–C": 19.6, "Molière": 19.3}, "of_the_methods_but_Hartree–Fock": {"spread_in_%_of_r²SCAN's_distance": 5.4, "against_ZBL": "all stop the atoms closer together"}}, {"energy_eV": 3, "distance_Å": {"r²SCAN": 1.857, "LDA": 1.787, "PBE0": 1.866, "ωB97M-V": 1.865, "Hartree–Fock": 2.055, "MP2": 1.816, "CCSD(T)": 1.847, "ZBL": 2.357, "Kr–C": 2.03, "Molière": 2.044}, "formulas'_errors_in_%_of_r²SCAN's_distance": {"ZBL": 26.9, "Kr–C": 9.3, "Molière": 10.0}, "of_the_methods_but_Hartree–Fock": {"spread_in_%_of_r²SCAN's_distance": 4.3, "against_ZBL": "all stop the atoms closer together"}}, {"energy_eV": 10, "distance_Å": {"r²SCAN": 1.697, "LDA": 1.654, "PBE0": 1.7, "ωB97M-V": 1.699, "Hartree–Fock": 1.795, "MP2": 1.678, "CCSD(T)": 1.693, "ZBL": 1.924, "Kr–C": 1.725, "Molière": 1.758}, "formulas'_errors_in_%_of_r²SCAN's_distance": {"ZBL": 13.4, "Kr–C": 1.6, "Molière": 3.6}, "of_the_methods_but_Hartree–Fock": {"spread_in_%_of_r²SCAN's_distance": 2.7, "against_ZBL": "all stop the atoms closer together"}}, {"energy_eV": 30, "distance_Å": {"r²SCAN": 1.488, "LDA": 1.465, "PBE0": 1.488, "ωB97M-V": 1.489, "Hartree–Fock": 1.533, "MP2": 1.477, "CCSD(T)": 1.488, "ZBL": 1.569, "Kr–C": 1.454, "Molière": 1.502}, "formulas'_errors_in_%_of_r²SCAN's_distance": {"ZBL": 5.5, "Kr–C": -2.3, "Molière": 0.9}, "of_the_methods_but_Hartree–Fock": {"spread_in_%_of_r²SCAN's_distance": 1.6, "against_ZBL": "all stop the atoms closer together"}}, {"energy_eV": 100, "distance_Å": {"r²SCAN": 1.219, "LDA": 1.21, "PBE0": 1.219, "ωB97M-V": 1.219, "Hartree–Fock": 1.233, "MP2": 1.217, "CCSD(T)": 1.221, "ZBL": 1.23, "Kr–C": 1.168, "Molière": 1.229}, "formulas'_errors_in_%_of_r²SCAN's_distance": {"ZBL": 0.9, "Kr–C": -4.2, "Molière": 0.9}, "of_the_methods_but_Hartree–Fock": {"spread_in_%_of_r²SCAN's_distance": 0.9, "against_ZBL": "all stop the atoms closer together"}}, {"energy_eV": 300, "distance_Å": {"r²SCAN": 0.96, "LDA": 0.956, "PBE0": 0.96, "ωB97M-V": 0.961, "Hartree–Fock": 0.966, "ZBL": 0.96, "Kr–C": 0.923, "Molière": 0.989}, "formulas'_errors_in_%_of_r²SCAN's_distance": {"ZBL": 0.0, "Kr–C": -3.9, "Molière": 3.0}, "of_the_methods_but_Hartree–Fock": {"spread_in_%_of_r²SCAN's_distance": 0.5, "against_ZBL": "they disagree on the sign"}}, {"energy_eV": 1000, "distance_Å": {"r²SCAN": 0.709, "LDA": 0.707, "PBE0": 0.708, "ωB97M-V": 0.709, "Hartree–Fock": 0.711, "ZBL": 0.704, "Kr–C": 0.681, "Molière": 0.741}, "formulas'_errors_in_%_of_r²SCAN's_distance": {"ZBL": -0.7, "Kr–C": -3.9, "Molière": 4.5}, "of_the_methods_but_Hartree–Fock": {"spread_in_%_of_r²SCAN's_distance": 0.3, "against_ZBL": "all stop the atoms farther apart"}}, {"energy_eV": 3000, "distance_Å": {"r²SCAN": 0.511, "LDA": 0.51, "PBE0": 0.511, "ωB97M-V": 0.511, "Hartree–Fock": 0.512, "ZBL": 0.507, "Kr–C": 0.4925, "Molière": 0.533}, "formulas'_errors_in_%_of_r²SCAN's_distance": {"ZBL": -0.7, "Kr–C": -3.6, "Molière": 4.3}, "of_the_methods_but_Hartree–Fock": {"spread_in_%_of_r²SCAN's_distance": 0.2, "against_ZBL": "all stop the atoms farther apart"}}]}, "momentum_transfer_cross_section": {"about": "The classical scattering integral of 1 − cos θ over the impact area, at that energy in the centre-of-mass frame, by our own quadrature. A calculated curve counts only where it's positive, so the pair's attraction is left out. The nuclear stopping is the energy that the moving atom loses to one at rest, integrated over the impact area, and so is that area times half its loss in a head-on collision. It's for the elements' mean masses, and leaves out electronic stopping.", "values": [{"energy_eV": 100, "area_Å²": {"r²SCAN": 5.34, "LDA": 5.25, "PBE0": 5.34, "ωB97M-V": 5.35, "MP2": 5.31, "CCSD(T)": 5.36, "ZBL": 5.49, "Kr–C": 4.89, "Molière": 5.35}, "formulas'_errors_in_%_of_r²SCAN's_area": {"ZBL": 2.7, "Kr–C": -8.4, "Molière": 0.1}, "nuclear_stopping": {"Ru on Sb": {"energy_in_the_laboratory_eV": 183, "eV_Å²": {"r²SCAN": 485.0, "ZBL": 498.0}}, "Sb on Ru": {"energy_in_the_laboratory_eV": 220, "eV_Å²": {"r²SCAN": 584.0, "ZBL": 600.0}}}}, {"energy_eV": 300, "area_Å²": {"r²SCAN": 3.45, "LDA": 3.42, "PBE0": 3.44, "ωB97M-V": 3.45, "ZBL": 3.41, "Kr–C": 3.14, "Molière": 3.56}, "formulas'_errors_in_%_of_r²SCAN's_area": {"ZBL": -0.9, "Kr–C": -8.8, "Molière": 3.3}, "nuclear_stopping": {"Ru on Sb": {"energy_in_the_laboratory_eV": 549, "eV_Å²": {"r²SCAN": 938.0, "ZBL": 929.0}}, "Sb on Ru": {"energy_in_the_laboratory_eV": 661, "eV_Å²": {"r²SCAN": 1130.0, "ZBL": 1120.0}}}}, {"energy_eV": 1000, "area_Å²": {"r²SCAN": 1.92, "LDA": 1.91, "PBE0": 1.92, "ωB97M-V": 1.92, "ZBL": 1.9, "Kr–C": 1.77, "Molière": 2.08}, "formulas'_errors_in_%_of_r²SCAN's_area": {"ZBL": -1.0, "Kr–C": -7.5, "Molière": 8.7}, "nuclear_stopping": {"Ru on Sb": {"energy_in_the_laboratory_eV": 1830, "eV_Å²": {"r²SCAN": 1740.0, "ZBL": 1720.0}}, "Sb on Ru": {"energy_in_the_laboratory_eV": 2205, "eV_Å²": {"r²SCAN": 2090.0, "ZBL": 2070.0}}}}, {"energy_eV": 3000, "area_Å²": {"r²SCAN": 1.05, "LDA": 1.05, "PBE0": 1.05, "ωB97M-V": 1.05, "ZBL": 1.02, "Kr–C": 0.964, "Molière": 1.14}, "formulas'_errors_in_%_of_r²SCAN's_area": {"ZBL": -2.4, "Kr–C": -8.2, "Molière": 8.8}, "nuclear_stopping": {"Ru on Sb": {"energy_in_the_laboratory_eV": 5490, "eV_Å²": {"r²SCAN": 2860.0, "ZBL": 2790.0}}, "Sb on Ru": {"energy_in_the_laboratory_eV": 6614, "eV_Å²": {"r²SCAN": 3440.0, "ZBL": 3360.0}}}}]}, "electronic_states": {"about": "In r²SCAN. The screening is the energy as a share of the bare nuclei's repulsion. The spin is the excess of electrons with one spin over those with the other, or 2S. Where S² is well over S(S + 1), the determinant mixes several spin states, and its spin needn't be the true ground state's. Other methods' spins are given where their lowest configuration's differs. A dipole is positive if the second atom's end is. The next configuration's energy is over the lowest's, and is given only where one that was run lies within 1 eV. It has to differ in its numbers of σ, π, δ or φ electrons, or of doubly filled orbitals.", "values": [{"distance_Å": 0.35, "screening": 0.0938, "electrons": "36 σ, 39 π, 16 δ, 4 φ", "spin": 1, "S²": 0.77, "highest_filled_level_eV": -4.6, "dipole_D": -2.42, "next_configuration_eV": 0.68, "starts_tried": 18}, {"distance_Å": 0.4, "screening": 0.0738, "electrons": "36 σ, 38 π, 17 δ, 4 φ", "spin": 3, "S²": 3.78, "highest_filled_level_eV": -4.78, "dipole_D": -2.83, "next_configuration_eV": 0.79, "starts_tried": 24}, {"distance_Å": 0.45, "screening": 0.0598, "electrons": "36 σ, 37 π, 18 δ, 4 φ", "spin": 3, "S²": 3.77, "highest_filled_level_eV": -4.16, "dipole_D": -2.73, "spin_in_other_methods": {"Hartree–Fock": 5}, "next_configuration_eV": 0.56, "starts_tried": 19}, {"distance_Å": 0.5, "screening": 0.0494, "electrons": "36 σ, 38 π, 19 δ, 2 φ", "spin": 5, "S²": 8.76, "highest_filled_level_eV": -3.84, "dipole_D": -3.68, "spin_in_other_methods": {"Hartree–Fock": 7}, "next_configuration_eV": 0.35, "starts_tried": 27}, {"distance_Å": 0.6, "screening": 0.0339, "electrons": "37 σ, 40 π, 18 δ", "spin": 3, "S²": 3.76, "highest_filled_level_eV": -3.76, "dipole_D": -0.7, "spin_in_other_methods": {"ωB97M-V": 1}, "next_configuration_eV": 0.41, "starts_tried": 22}, {"distance_Å": 0.7, "screening": 0.0227, "electrons": "38 σ, 41 π, 16 δ", "spin": 1, "S²": 0.76, "highest_filled_level_eV": -2.22, "dipole_D": 2.6, "next_configuration_eV": 0.26, "starts_tried": 17}, {"distance_Å": 0.8, "screening": 0.0154, "electrons": "38 σ, 41 π, 16 δ", "spin": 1, "S²": 0.76, "highest_filled_level_eV": -3.71, "dipole_D": 2.21, "next_configuration_eV": 0.71, "starts_tried": 12}, {"distance_Å": 0.9, "screening": 0.0109, "electrons": "37 σ, 42 π, 16 δ", "spin": 3, "S²": 3.76, "highest_filled_level_eV": -4.97, "dipole_D": 0.92, "starts_tried": 12}, {"distance_Å": 1.0, "screening": 0.00782, "electrons": "37 σ, 42 π, 16 δ", "spin": 3, "S²": 3.76, "highest_filled_level_eV": -5.45, "dipole_D": 0.73, "starts_tried": 11}, {"distance_Å": 1.1, "screening": 0.00562, "electrons": "37 σ, 42 π, 16 δ", "spin": 3, "S²": 3.76, "highest_filled_level_eV": -5.18, "dipole_D": 0.73, "starts_tried": 12}, {"distance_Å": 1.2, "screening": 0.00402, "electrons": "37 σ, 42 π, 16 δ", "spin": 3, "S²": 3.76, "highest_filled_level_eV": -4.7, "dipole_D": 0.37, "spin_in_other_methods": {"LDA": 1, "MP2": 1}, "next_configuration_eV": 0.34, "starts_tried": 32}, {"distance_Å": 1.3, "screening": 0.00283, "electrons": "38 σ, 41 π, 16 δ", "spin": 1, "S²": 0.81, "highest_filled_level_eV": -3.7, "dipole_D": 0.61, "spin_in_other_methods": {"Hartree–Fock": 3}, "next_configuration_eV": 0.21, "starts_tried": 43}, {"distance_Å": 1.4, "screening": 0.00195, "electrons": "39 σ, 40 π, 16 δ", "spin": 1, "S²": 0.76, "highest_filled_level_eV": -3.99, "dipole_D": 1.48, "spin_in_other_methods": {"Hartree–Fock": 3}, "next_configuration_eV": 0.53, "starts_tried": 32}, {"distance_Å": 1.5, "screening": 0.00131, "electrons": "39 σ, 40 π, 16 δ", "spin": 1, "S²": 0.75, "highest_filled_level_eV": -4.21, "dipole_D": 0.81, "spin_in_other_methods": {"Hartree–Fock": 5}, "next_configuration_eV": 0.95, "starts_tried": 29}, {"distance_Å": 1.6, "screening": 0.000855, "electrons": "39 σ, 40 π, 16 δ", "spin": 1, "S²": 0.76, "highest_filled_level_eV": -4.07, "dipole_D": 0.18, "spin_in_other_methods": {"Hartree–Fock": 3}, "next_configuration_eV": 0.38, "starts_tried": 33}, {"distance_Å": 1.8, "screening": 0.000278, "electrons": "40 σ, 40 π, 15 δ", "spin": 1, "S²": 0.78, "highest_filled_level_eV": -4.39, "dipole_D": -0.23, "spin_in_other_methods": {"Hartree–Fock": 5}, "next_configuration_eV": 0.25, "starts_tried": 33}, {"distance_Å": 2.0, "screening": -6.3e-06, "electrons": "40 σ, 40 π, 15 δ", "spin": 1, "S²": 0.87, "highest_filled_level_eV": -4.34, "dipole_D": -0.47, "next_configuration_eV": 0.2, "starts_tried": 34}, {"distance_Å": 2.2, "screening": -0.000125, "electrons": "40 σ, 40 π, 15 δ", "spin": 1, "S²": 1.23, "highest_filled_level_eV": -4.34, "dipole_D": -0.78, "next_configuration_eV": 0.0, "starts_tried": 35}]}, "convergence_with_the_basis": [{"distance_Å": 0.5, "r²SCAN_eV": {"double_zeta": 3223.4, "triple_zeta": 3192.0, "quadruple_zeta": 3175.2}, "triple_over_quadruple_in_%": 0.5}, {"distance_Å": 1.0, "r²SCAN_eV": {"double_zeta": 257.0, "triple_zeta": 252.7, "quadruple_zeta": 251.5}, "triple_over_quadruple_in_%": 0.5}, {"distance_Å": 1.5, "r²SCAN_eV": {"double_zeta": 28.85, "triple_zeta": 28.29, "quadruple_zeta": 28.18}, "triple_over_quadruple_in_%": 0.4}, {"distance_Å": 1.8, "r²SCAN_eV": {"double_zeta": 5.145, "triple_zeta": 4.985, "quadruple_zeta": 4.944}, "triple_over_quadruple_in_%": 0.8}], "against_VASP": {"about": "How close VASP's PAW files can come. These are other runs than those above: r²SCAN without spin and with Fermi smearing of 0.3 eV, for the pair and its atoms, so that both codes treat spin and occupations alike. The values are free energies. VASP had its PBE-made files, a cubic box of 11 Å and the stated cutoff. Its error is against PySCF with all electrons, and includes those of its frozen cores, its overlapping spheres, its cutoff and its box, and that of PySCF's basis. The box's reached 3.5% in tests with Cs, at 3 eV. VASP's error is given as a percentage only where the all-electron repulsion is over 3 eV. A null is a run that didn't converge or finish, as VASP's may not where its spheres overlap far.", "values": [{"distance_Å": 1.0, "all_electrons_eV": 251.0, "VASP_eV": {"Ru and Sb at 400 eV": 45.43, "Ru_pv and Sb at 400 eV": 87.5, "Ru_sv_GW and Sb_sv_GW at 900 eV": 279.0}, "error_in_%": {"Ru and Sb at 400 eV": -81.9, "Ru_pv and Sb at 400 eV": -65.1, "Ru_sv_GW and Sb_sv_GW at 900 eV": 11.2}}, {"distance_Å": 1.1, "all_electrons_eV": 163.4, "VASP_eV": {"Ru and Sb at 400 eV": 34.91, "Ru_pv and Sb at 400 eV": 66.04, "Ru_sv_GW and Sb_sv_GW at 900 eV": 171.4}, "error_in_%": {"Ru and Sb at 400 eV": -78.6, "Ru_pv and Sb at 400 eV": -59.6, "Ru_sv_GW and Sb_sv_GW at 900 eV": 4.9}}, {"distance_Å": 1.2, "all_electrons_eV": 105.9, "VASP_eV": {"Ru and Sb at 400 eV": 27.83, "Ru_pv and Sb at 400 eV": 50.89, "Ru_sv_GW and Sb_sv_GW at 900 eV": 107.8}, "error_in_%": {"Ru and Sb at 400 eV": -73.7, "Ru_pv and Sb at 400 eV": -52.0, "Ru_sv_GW and Sb_sv_GW at 900 eV": 1.7}}, {"distance_Å": 1.3, "all_electrons_eV": 67.83, "VASP_eV": {"Ru and Sb at 400 eV": 22.44, "Ru_pv and Sb at 400 eV": 38.87, "Ru_sv_GW and Sb_sv_GW at 900 eV": 68.57}, "error_in_%": {"Ru and Sb at 400 eV": -66.9, "Ru_pv and Sb at 400 eV": -42.7, "Ru_sv_GW and Sb_sv_GW at 900 eV": 1.1}}, {"distance_Å": 1.4, "all_electrons_eV": 42.65, "VASP_eV": {"Ru and Sb at 400 eV": 17.77, "Ru_pv and Sb at 400 eV": 28.68, "Ru_sv_GW and Sb_sv_GW at 900 eV": 43.08}, "error_in_%": {"Ru and Sb at 400 eV": -58.3, "Ru_pv and Sb at 400 eV": -32.8, "Ru_sv_GW and Sb_sv_GW at 900 eV": 1.0}}, {"distance_Å": 1.5, "all_electrons_eV": 25.94, "VASP_eV": {"Ru and Sb at 400 eV": 13.27, "Ru_pv and Sb at 400 eV": 19.85, "Ru_sv_GW and Sb_sv_GW at 900 eV": 26.1}, "error_in_%": {"Ru and Sb at 400 eV": -48.9, "Ru_pv and Sb at 400 eV": -23.5, "Ru_sv_GW and Sb_sv_GW at 900 eV": 0.6}}, {"distance_Å": 1.6, "all_electrons_eV": 14.79, "VASP_eV": {"Ru and Sb at 400 eV": 8.764, "Ru_pv and Sb at 400 eV": 12.4, "Ru_sv_GW and Sb_sv_GW at 900 eV": 14.8}, "error_in_%": {"Ru and Sb at 400 eV": -40.8, "Ru_pv and Sb at 400 eV": -16.2, "Ru_sv_GW and Sb_sv_GW at 900 eV": 0.0}}, {"distance_Å": 1.8, "all_electrons_eV": 2.561, "VASP_eV": {"Ru and Sb at 400 eV": 1.318, "Ru_pv and Sb at 400 eV": 2.207, "Ru_sv_GW and Sb_sv_GW at 900 eV": 2.512}}, {"distance_Å": 2.0, "all_electrons_eV": -2.422, "VASP_eV": {"Ru and Sb at 400 eV": -2.709, "Ru_pv and Sb at 400 eV": -2.549, "Ru_sv_GW and Sb_sv_GW at 900 eV": -2.455}}, {"distance_Å": 2.2, "all_electrons_eV": -4.079, "VASP_eV": {"Ru and Sb at 400 eV": -4.17, "Ru_pv and Sb at 400 eV": -4.139, "Ru_sv_GW and Sb_sv_GW at 900 eV": -4.095}}, {"distance_Å": 2.4, "all_electrons_eV": -4.262, "VASP_eV": {"Ru and Sb at 400 eV": -4.3, "Ru_pv and Sb at 400 eV": -4.286, "Ru_sv_GW and Sb_sv_GW at 900 eV": -4.268}}]}, "notes_on_the_results": {"doubts": ["CCSD(T) isn't given at 1.8 Å, where its two bases seem to have ended in unlike determinants.", "At 2.2 Å MP2 is over 1.5 eV and over 10% from CCSD(T), so its second order isn't enough there."]}, "run_times": ["a free atom's levels in PySCF, in r²SCAN and then Hartree–Fock, to choose its frozen core, 2 runs (1 atoms): 17 to 31 s each on 16 vCPUs (AMD EPYC).", "all-electron runs of a free atom in PySCF: a search of its configurations in r²SCAN, and then LDA, PBE0, ωB97M-V, Hartree–Fock, MP2 and CCSD(T), 2 runs (1 atoms): 137 to 635 s each on 16 vCPUs (AMD EPYC).", "all-electron runs of the pair at each distance in PySCF: a search of its configurations in r²SCAN, and then LDA, PBE0, ωB97M-V, Hartree–Fock, MP2 and CCSD(T) (2 atoms): 5,594 s on 32 vCPUs (AMD EPYC).", "a search of the pair's configurations, in all-electron Hartree–Fock in PySCF (2 atoms): 4,757 s on 16 vCPUs (AMD EPYC).", "all-electron runs of a free atom in PySCF, from each high-spin filling of its s and d orbitals: r²SCAN, LDA, PBE0, ωB97M-V, Hartree–Fock, MP2 and CCSD(T) (1 atoms): 484 s on 16 vCPUs (AMD EPYC).", "all-electron r²SCAN single points without spin in PySCF, of the pair and its atoms (2 atoms): 210 s on 16 vCPUs (AMD EPYC)."]}